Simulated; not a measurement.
{"material": "amorphous Al₆₁Zr₃₉ oxide", "family": "amorphous high-κ oxides", "design": {"base": "Al", "second": "Zr", "second_percent": 39, "third": null, "third_percent": 0, "fourth": null, "fourth_percent": 0, "nitrogen": 0}, "nominal_atomic_percent": {"Al": 22.63, "O": 62.89, "Zr": 14.47}, "method": "One cell of this glass, which learned potentials quenched from the melt and DFT then relaxed. One cell's values scatter about the glass's. Springs kept the hot anions from pairing. So fast a quench leaves more disorder than a real glass has, and the composition may really crystallise or unmix. VASP then calculated the cells in r²SCAN+rVV10 at one k-point, without spin. A cell counts as relaxed if no force is over 0.15 eV/Å. A learned potential proposes how the ions follow a strain or a field, and directions in which it slides are pinned. That can leave one cell's modulus a fifth too high. The moduli are Voigt's averages, an upper bound. Neighbours are counted within 1.32 times the cation's usual distance to its three nearest anions, and their means are over the cations. The mean bond length averages each kind of bond's median. The formation energy is from the elements' crystals and molecules, whose runs had their own cutoff and k-meshes, with no correction. The electrons' responses are plain r²SCAN's. The spectrum is of independent electrons on a finer mesh, with the empty bands raised by HSE06's shift. Tauc's line is fitted where α is 30,000 to 200,000 per cm, and no gap is given where it ends well below the cells' lowest transitions. The index is at 633 nm, from ε∞ in a finite field, with that spectrum's dispersion.", "check_against_measurements": {"summary": "Against measurements on dense films and bulk glasses of oxides and oxynitrides, this method's mean error, and its root-mean-square error in a change, were: density 1% low and 5% (45 cases); Young's modulus 18% low and 21% (29 cases); index 1% high and 3% (34 cases); dielectric constant κ 3% low and 37% (76 cases); Tauc gap 13% low and 23% (31 cases, and 1 with no value). Over amorphous materials of all sorts, they were 1% high and 2% for 50 bond lengths, and 1% high and 13% for 53 coordination numbers. No formation energy or thermal conductivity was compared.", "properties": {"density": {"bar": "met", "least_change_taken_as_resolved": "12%"}, "Young's modulus": {"bar": "missed, with an error in a change of 21% (23% among films), against a bar of 11% and 64% for predicting no change", "least_change_taken_as_resolved": "26%"}, "refractive index": {"bar": "missed, with an error in a change of 4.1% among films, against a bar of 3.5% and 19% for predicting no change", "least_change_taken_as_resolved": "7%"}, "dielectric constant κ": {"bar": "missed, with an error in a change of 37% (45% among films), against a bar of 15% and 90% for predicting no change", "least_change_taken_as_resolved": "57%"}, "Tauc gap": {"bar": "missed, with an error in a change of 23%, against a bar of 9% and 39% for predicting no change", "least_change_taken_as_resolved": "26%"}, "mean bond length": {"bar": "missed, with an error in a change of 2.7% among films, against a bar of 2% and 22% for predicting no change", "least_change_taken_as_resolved": "4%"}, "mean coordination number": {"bar": "missed, with an error in a change of 13% (15% among films), against a bar of 10% and 69% for predicting no change", "least_change_taken_as_resolved": "17%"}}}, "known_limit": "In the comparison with measurements, five of nine films with much La or Zr had a calculated κ of 1.6 to 1.8 times the measured one, though two of LaLuO₃ had a third too little. So a rise in κ that comes from adding either may not be real.", "atoms_in_the_cell": {"Al": 22, "O": 61, "Zr": 14}, "density_g_per_cm3": 4.333, "youngs_modulus_gpa": 169.518, "mean_coordination": 5.5, "mean_bond_length_angstrom": 1.973, "formation_energy_ev_per_atom": -3.417, "static_dielectric_constant": 14.299, "refractive_index": 1.925, "tauc_gap_ev": 5.444, "bulk_modulus_gpa": 143.621, "shear_modulus_gpa": 65.035, "electronic_dielectric_constant": 3.614, "hse06_gap_between_levels_at_gamma_ev": 5.376, "failures": [], "structure_from_the_learned_potential": {"cubic_cell_side_angstrom": 10.303, "positions_angstrom": {"Al": [[6.874, 0.819, 7.777], [7.117, 0.521, 3.765], [8.647, 3.785, 1.054], [7.135, 8.579, 6.501], [5.952, 2.486, 0.059], [3.078, 8.887, 4.764], [2.916, 6.372, 6.927], [6.986, 6.738, 0.938], [5.785, 5.549, 5.814], [10.296, 9.054, 5.192], [2.314, 2.091, 7.632], [9.66, 0.726, 6.996], [8.595, 9.037, 1.683], [0.775, 4.156, 2.159], [4.71, 0.667, 2.281], [8.711, 8.838, 9.156], [9.558, 1.485, 3.592], [1.18, 8.948, 2.304], [2.038, 1.841, 3.008], [4.286, 9.396, 7.116], [7.87, 6.093, 8.228], [5.173, 5.379, 8.855]], "O": [[3.382, 0.846, 3.437], [2.198, 5.346, 1.691], [1.382, 4.479, 9.718], [8.095, 7.731, 7.746], [9.614, 0.399, 5.207], [5.412, 7.216, 1.594], [5.715, 1.842, 3.377], [3.834, 5.906, 9.908], [3.767, 7.781, 3.603], [9.696, 2.775, 2.164], [7.517, 5.186, 1.676], [1.986, 7.905, 1.037], [2.568, 5.662, 5.344], [5.189, 3.789, 9.514], [0.781, 2.213, 4.189], [0.028, 8.109, 9.349], [7.629, 7.598, 2.689], [7.852, 4.909, 4.287], [9.221, 10.165, 0.233], [7.123, 9.476, 4.956], [2.969, 2.4, 9.239], [9.461, 7.542, 4.958], [5.666, 3.764, 5.17], [10.004, 8.033, 2.173], [4.631, 4.376, 2.008], [5.968, 9.814, 2.749], [8.402, 2.153, 7.412], [3.858, 8.756, 8.968], [0.481, 5.01, 3.714], [0.593, 1.634, 7.936], [4.503, 1.906, 0.953], [5.961, 1.136, 9.258], [3.156, 0.387, 7.685], [7.989, 2.151, 4.247], [7.129, 2.83, 1.256], [9.723, 3.961, 6.183], [4.546, 5.705, 7.215], [1.819, 2.771, 1.478], [5.984, 9.51, 7.487], [2.847, 2.325, 5.979], [2.878, 3.549, 3.77], [9.403, 2.887, 9.959], [1.44, 8.971, 4.129], [3.068, 8.156, 6.475], [6.19, 7.296, 5.723], [1.712, 3.913, 7.343], [5.369, 5.815, 3.977], [1.875, 6.799, 8.301], [0.956, 0.434, 2.202], [7.074, 5.019, 7.058], [9.387, 5.505, 8.872], [1.723, 0.056, 9.872], [8.399, 10.122, 7.91], [0.483, 9.414, 6.872], [4.329, 9.985, 5.394], [8.564, 0.165, 2.77], [6.617, 6.15, 9.496], [4.01, 9.765, 1.105], [9.9, 5.204, 1.274], [7.828, 8.166, 0.27], [6.134, 1.67, 6.396]], "Zr": [[3.795, 0.574, 9.72], [5.901, 7.994, 3.725], [10.187, 3.725, 8.214], [7.7, 3.308, 5.898], [4.547, 1.836, 5.125], [0.252, 1.276, 0.38], [6.345, 3.967, 3.023], [3.282, 3.945, 0.345], [9.14, 6.295, 3.491], [0.749, 6.286, 10.208], [1.374, 3.874, 5.312], [1.646, 8.86, 8.361], [3.419, 5.488, 3.381], [3.897, 7.795, 0.49]]}}, "structure_relaxed_by_dft": {"cubic_cell_side_angstrom": 10.294, "positions_angstrom": {"Al": [[6.875, 0.824, 7.767], [7.107, 0.523, 3.763], [8.634, 3.786, 1.041], [7.131, 8.571, 6.495], [5.95, 2.477, 0.061], [3.072, 8.892, 4.755], [2.909, 6.36, 6.918], [6.974, 6.732, 0.94], [5.776, 5.546, 5.806], [10.279, 9.073, 5.18], [2.313, 2.08, 7.629], [9.652, 0.737, 7.002], [8.588, 9.037, 1.68], [0.761, 4.15, 2.161], [4.705, 0.659, 2.277], [8.703, 8.834, 9.151], [9.536, 1.509, 3.585], [1.188, 8.939, 2.294], [2.042, 1.838, 3.009], [4.288, 9.384, 7.11], [7.863, 6.088, 8.222], [5.16, 5.372, 8.849]], "O": [[3.374, 0.827, 3.432], [2.189, 5.33, 1.696], [1.372, 4.467, 9.714], [8.086, 7.723, 7.74], [9.601, 0.432, 5.206], [5.398, 7.196, 1.602], [5.701, 1.83, 3.373], [3.821, 5.894, 9.899], [3.759, 7.771, 3.601], [9.677, 2.788, 2.161], [7.503, 5.177, 1.659], [1.987, 7.885, 1.037], [2.573, 5.651, 5.335], [5.184, 3.778, 9.504], [0.773, 2.227, 4.164], [0.025, 8.099, 9.34], [7.622, 7.585, 2.68], [7.853, 4.909, 4.285], [9.221, 10.155, 0.237], [7.119, 9.464, 4.95], [2.949, 2.384, 9.247], [9.45, 7.554, 4.953], [5.653, 3.77, 5.165], [9.998, 8.03, 2.161], [4.626, 4.364, 2.009], [5.975, 9.802, 2.73], [8.382, 2.141, 7.415], [3.865, 8.742, 8.942], [0.492, 5.008, 3.719], [0.591, 1.638, 7.953], [4.501, 1.899, 0.953], [5.956, 1.131, 9.25], [3.161, 0.391, 7.682], [7.961, 2.171, 4.223], [7.122, 2.82, 1.263], [9.726, 3.936, 6.188], [4.541, 5.697, 7.209], [1.812, 2.769, 1.482], [5.986, 9.504, 7.475], [2.801, 2.275, 5.958], [2.903, 3.526, 3.777], [9.393, 2.884, 9.947], [1.433, 8.975, 4.12], [3.062, 8.145, 6.463], [6.18, 7.292, 5.72], [1.743, 3.906, 7.339], [5.377, 5.811, 3.969], [1.871, 6.78, 8.294], [0.971, 0.433, 2.185], [7.072, 5.018, 7.046], [9.367, 5.499, 8.884], [1.72, 0.031, 9.857], [8.398, 10.112, 7.908], [0.485, 9.422, 6.861], [4.327, 9.98, 5.391], [8.562, 0.169, 2.775], [6.602, 6.146, 9.488], [4.0, 9.747, 1.108], [9.886, 5.209, 1.28], [7.811, 8.164, 0.27], [6.126, 1.676, 6.389]], "Zr": [[3.796, 0.567, 9.708], [5.897, 7.988, 3.723], [10.198, 3.74, 8.222], [7.688, 3.303, 5.905], [4.53, 1.858, 5.113], [0.269, 1.279, 0.365], [6.356, 3.96, 3.023], [3.275, 3.937, 0.35], [9.146, 6.296, 3.49], [0.758, 6.291, 10.209], [1.387, 3.864, 5.312], [1.644, 8.844, 8.345], [3.427, 5.491, 3.372], [3.9, 7.788, 0.484]]}}, "run_times": ["melt and quench on the learned potential PET-MAD-S 1.6 (with VASP's single points, to correct its pressure), 6 runs (97 atoms): 4,311 to 9,813 s each on 4 vCPUs (AMD EPYC).", "r²SCAN+rVV10 relaxation in VASP, 6 runs (97 atoms): 340 to 536 s each on 16 vCPUs (AMD EPYC).", "r²SCAN response to a field in VASP, 4 runs (97 atoms): 771 to 1,026 s each on 16 vCPUs (AMD EPYC, Intel Xeon).", "r²SCAN+rVV10 force constants in VASP, 4 runs (97 atoms): 388 to 682 s each on 16 vCPUs (AMD EPYC).", "r²SCAN+rVV10 elastic constants in VASP, 6 runs (97 atoms): 568 to 917 s each on 16 vCPUs (AMD EPYC, Intel Xeon).", "HSE06 levels in VASP, 4 runs (97 atoms): 134 to 235 s each on 16 vCPUs (AMD EPYC, Intel Xeon).", "r²SCAN optical spectrum in VASP, 4 runs (97 atoms): 372 to 843 s each on 16 vCPUs (AMD EPYC, Intel Xeon)."]}